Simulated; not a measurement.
{"formula": "RbPt(SO4)2", "space_group": "P-1", "property": "lattice thermal conductivity", "of": {"temperature_K": 300}, "method": {"name": "the phonons' Boltzmann equation with three-phonon, four-phonon and isotope scattering but none by spins, and wave-like tunnelling between branches, on forces from r²SCAN", "program": "The DFT code, phono3py 4.13 and FourPhonon 1.3, with our own scripts for the force constants", "known_error": "In our test of r²SCAN near 300 K on 44 crystals that are bonded in three dimensions, it lay typically 13% above single crystals' measured values and 50% above polycrystals', and one in ten was off by a factor of 2. None of those was a metal or a magnet, or held hydrogen."}, "notes": ["The crystal is taken as perfectly ordered, and any mixing of its elements on one kind of site, as in a solid solution, would usually lower the conductivity, and greatly if their masses differ widely.", "The conductivity is a mean over directions, for the perfect lattice as it is at 0 K, whether or not that survives to this temperature.", "The force constants were fitted to the forces in 70 randomly displaced supercells, with Born charges found by perturbation theory with PBEsol+U, on the crystal as relaxed in that, with a U of 2.5 eV on Pt.", "The forces are those of the antiferromagnetic state that was calculated, at 0 K. Heat that the spins carry is left out, and so is their scattering of phonons. That scattering would lower the lattice's part, above all where the spins are disordered. In our test at 300 K, MnF₂, MnO and MnTe, and NiO and Fe₂O₃ with a U, came out at 0.7 to 1.4 times their measured conductivities, but Cr₂O₃ at 3.4 times.", "The strongest bonds set the cubic forces' share, which says little of a loosely held atom.", "The carriers' medians are weighted by the heat that each mode carries, and that of the free path needn't be the product of the other two. These medians follow whichever modes still carry the heat, so more scattering can raise them.", "The carriers' speed along a direction is only its part that way, and the figures that name no direction are of the mean.", "Branches are counted from the lowest at each wavevector.", "The phonons' mesh has 715 wavevectors, and a listed mode's share of the heat is that of all its equivalent wavevectors together. The modes nearest Γ also stand for the longer waves that the mesh misses, so their shares, and those of the lowest frequencies, depend on the mesh. The four-phonon rates are sampled at random, so the lifetime and share of a mode that is scattered mostly that way can be far off.", "Tunnelling between branches is in the conductivity, and is left out of the shares of the heat and of the medians.", "The heat capacity and the diffusivity too are the vibrations' alone.", "Wavevectors q are in the reciprocal axes of the conventional cell.", "The values leave out spin–orbit coupling.", "The remaining notes are on the crystal's structure and ground state.", "With spin–orbit coupling a gap in r²SCAN is usually too narrow, so it needn't be nearer the real one than the gap without.", "The magnetic orders were compared without spin–orbit coupling, which is strong on Pt, and can change which is lowest.", "r²SCAN can choose the wrong magnetic order, or give one to a crystal that really has none."], "caution": "Some of these results are doubtful; see the notes after them.", "structure": {"cell": {"a": 4.185, "b": 5.059, "c": 8.877, "alpha": 78.02, "beta": 89.15, "gamma": 75.52}, "sites": [["Rb", "1a", 0, 0, 0], ["Pt", "1g", 0, 0.5, 0.5], ["S", "2i", 0.4572, 0.6153, 0.7372], ["O", "2i", 0.2111, 0.7301, 0.5975], ["O", "2i", 0.2428, 0.5903, 0.3142], ["O", "2i", 0.3224, 0.4496, 0.8617], ["O", "2i", 0.4498, 0.1474, 0.2295]], "relaxed_in": "r²SCAN", "starting_structure": "a calculated one from the Alexandria database"}, "values": {"conductivity_W_per_m_K": 1.5, "conductivity_by_axis_W_per_m_K": {"a": 2.8, "b": 0.73, "c": 1.0}, "principal_conductivities_W_per_m_K": [0.51, 1.0, 2.8], "isotopically_pure_conductivity_W_per_m_K": 1.5, "conductivity_in_100_nm_grains_W_per_m_K": 1.3, "conductivity_by_axis_within_one_100_nm_grain_W_per_m_K": {"a": 2.5, "b": 0.63, "c": 0.96}, "frequency_below_which_heat_is_carried_in_100_nm_grains_cm-1": {"50%": 51, "90%": 398}, "percent_of_heat_by_the_lowest_three_branches_in_100_nm_grains": 57, "lattice_thermal_diffusivity_mm2_per_s": 0.77, "isochoric_heat_capacity_MJ_per_m3_K": 1.88, "heat_carriers": {"median_free_path_nm": 6.1, "median_speed_km_per_s": 1.7, "median_lifetime_ps": 3.8, "percent_of_heat_capacity_that_carries_half_the_heat": 3.6}, "heat_carriers_along_the_best_direction": {"median_speed_km_per_s": 1.5, "median_lifetime_ps": 3.3, "percent_of_heat_capacity_that_carries_half_the_heat": 3.6}, "heat_carriers_along_the_worst_direction": {"median_speed_km_per_s": 1.0, "median_lifetime_ps": 5.7, "percent_of_heat_capacity_that_carries_half_the_heat": 0.63}, "frequency_below_which_heat_is_carried_cm-1": {"50%": 47, "90%": 386}, "percent_of_heat_by_frequency_cm-1": {"0 to 100": 73, "100 to 200": 10, "200 to 300": 6, "300 to 400": 2, "400 to 500": 1, "500 to 600": 6, "over 600": 2}, "percent_of_heat_by_branch": {"1": 15, "2": 20, "3": 26, "4": 4, "5": 3, "6": 2, "7 to 36": 29}, "modes_that_carry_the_most_heat": [{"branch": 3, "at": "q = (1/13, 0, 0)", "equivalent_wavevectors": 2, "frequency_cm-1": 23, "speed_km_per_s": 3.8, "lifetime_ps": 30, "percent_of_heat": 3.8}, {"branch": 3, "at": "q = (1/13, 1/11, 0)", "equivalent_wavevectors": 2, "frequency_cm-1": 26, "speed_km_per_s": 3.6, "lifetime_ps": 11, "percent_of_heat": 1.3}, {"branch": 3, "at": "q = (0, 1/11, 0)", "equivalent_wavevectors": 2, "frequency_cm-1": 14, "speed_km_per_s": 2.1, "lifetime_ps": 32, "percent_of_heat": 1.3}, {"branch": 3, "at": "q = (0, 0, 1/5)", "equivalent_wavevectors": 2, "frequency_cm-1": 25, "speed_km_per_s": 3.3, "lifetime_ps": 9.8, "percent_of_heat": 1.2}, {"branch": 3, "at": "q = (1/13, −1/11, 0)", "equivalent_wavevectors": 2, "frequency_cm-1": 24, "speed_km_per_s": 3.4, "lifetime_ps": 13, "percent_of_heat": 1.1}, {"branch": 2, "at": "q = (1/13, 0, 1/5)", "equivalent_wavevectors": 2, "frequency_cm-1": 20, "speed_km_per_s": 2.2, "lifetime_ps": 20, "percent_of_heat": 0.8}, {"branch": 1, "at": "q = (1/13, 1/11, 0)", "equivalent_wavevectors": 2, "frequency_cm-1": 13, "speed_km_per_s": 1.7, "lifetime_ps": 31, "percent_of_heat": 0.8}, {"branch": 2, "at": "q = (1/13, 0, 0)", "equivalent_wavevectors": 2, "frequency_cm-1": 16, "speed_km_per_s": 2.6, "lifetime_ps": 12, "percent_of_heat": 0.7}], "heat_capacity_weighted_anharmonic_linewidth_percent_of_frequency": 3.2, "cubic_forces_at_classical_thermal_displacements_percent_of_harmonic": 14, "four_phonon_percent_of_heat_carrying_phonons_scattering": 18, "tunnelling_percent_of_conductivity": 11}, "ground_state": {"method": "r²SCAN", "program": "dft", "energy_above_hull_meV_per_atom": 7, "magnetic_order": "antiferromagnetic"}, "notes_on_the_results": {"notes": ["The direction of the lowest principal value lies 4° from the normal to a and c.", "The conductivity would be 27% higher without four-phonon scattering, and 5% lower in the relaxation-time approximation.", "Our own correction for the longest sound waves, which phono3py's mesh samples poorly, gives 7% of the conductivity.", "The grains' walls are taken to scatter every phonon. The conductivity in grains includes 0.17 W/(m K) of tunnelling, which was calculated again with the walls' scattering added to the modes' widths. The values by axis within one grain include tunnelling.", "Tunnelling isn't calculated again for the mean values without four-phonon scattering and with one isotope of each element, but is held at 0.17 W/(m K).", "By the fitted force constants, the lowest optical mode at Γ is 59 cm⁻¹, with 76% of its kinetic energy on Rb and 15% on Pt; and the lowest mode of the waves that double the cell, at q = (0, 1/2, 0), is 21 cm⁻¹, moving the atoms mostly along a, with 54% of its kinetic energy on Pt, 31% on O and 15% on S. Under 40 cm⁻¹ the fit can be off by tens of cm⁻¹, and can hide a weak instability. A mode can be low because its atoms are heavy, so these shares needn't show which atom is held most loosely.", "The fitted force constants give no imaginary phonon.", "Its harmonic spectrum, by frozen waves, leaves it unsettled whether any mode is imaginary.", "The remaining notes are on the crystal's structure and ground state.", "Without a U, the gap in r²SCAN of a compound with moments on an open d shell can be several times too narrow."]}, "run_times": {"this_property": ["Drawing of randomly displaced supercells: 3 s on 4 vCPUs (Intel Xeon).", "r²SCAN single point, 74 runs (spin-polarised): from 15 s (96 atoms, 4 k-points) to 3.1 min (120 atoms, 2×2×2 k-mesh) on 16 vCPUs, summing to 71 min.", "PBEsol+U single point, 4 runs (24 atoms, spin-polarised): from 8 s (36 k-points) to 39 s (140 k-points) on 16 vCPUs (Intel Xeon), summing to 83 s.", "PBEsol+U single point, 2 runs (24 atoms, 16 k-points, spin-polarised, light settings): 14 to 20 s each on 4 vCPUs (Intel Xeon).", "PBEsol+U search for the lowest filling of the orbitals, 2 runs (24 atoms, 12 k-points, spin-polarised, light settings): 11 to 13 s each on 4 vCPUs (Intel Xeon).", "PBEsol+U relaxation (24 atoms, 72 k-points, spin-polarised, 9 steps): 33 s on 16 vCPUs (Intel Xeon).", "PBEsol+U single point with band energies, 2 runs (24 atoms, 140 k-points, spin-polarised): 46 s (bands at 106 k-points) and 60 s (bands at 197 k-points) on 16 vCPUs (Intel Xeon).", "PBEsol+U DFPT permittivity and Born charges with their ground state (24 atoms, 140 k-points, further k-points of its own for the field's response, spin-polarised): 3.3 min on 16 vCPUs (Intel Xeon).", "phono3py and FourPhonon, phonon Boltzmann transport with three-phonon scattering and randomly sampled four-phonon processes, after a fit of force constants to given forces (12 atoms, 715 three-phonon q-points): 9.4 min on 16 vCPUs (AMD EPYC).", "Together these used 23 vCPU-hours."]}}